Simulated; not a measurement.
{"formula": "KLaS2", "space_group": "R-3m", "property": "point defect", "of": {"defect": "Zr on La's site"}, "method": {"name": "r²SCAN+rVV10 supercell at one k-point, searched from several starting structures in PBEsol, corrected for its size, and set against HSE06's band edges", "program": "VASP 6.6.1, with our DFT code for the band edges and the permittivity, and pydefect 0.10.1 for the correction"}, "notes": ["Charges from +1 to −3 were calculated, in a supercell of 48 atoms whose images lie 11.5 Å apart. There, at one mean-value k-point, away from Γ, VASP relaxed 18 defect structures with PBEsol, and then, with r²SCAN+rVV10, the best at each charge that the defect held. A relaxation stops, often at its first step in the second functional, once it is predicted to gain under 4 meV more in the first or 8 meV in the second, and that gain is counted. One that runs out of steps may have up to 50 meV left. The size correction (after Kumagai and Oba) uses a static permittivity of 7.2 to 13.9 by axis.", "Where Zr has a partly filled d or f shell, its levels are less sure, since r²SCAN misplaces such a shell. Much of the conduction-band bottom lies on La, whose 4f levels r²SCAN+rVV10 misplaces, so the defect's levels are less sure than usual.", "The remaining notes are on the crystal's structure and ground state.", "The gap in r²SCAN+rVV10 is typically 20 to 30% too narrow, by our tests."], "caution": "Some of these results are doubtful; see the notes after them.", "structure": {"cell": {"a": 4.273, "c": 21.747}, "sites": [["K", "3a", 0, 0, 0], ["La", "3b", 0, 0, 0.5], ["S", "6c", 0, 0, 0.2374]], "relaxed_in": "r²SCAN+rVV10", "starting_structure": "a measured one from the Crystallography Open Database"}, "values": {"host_band_gap_eV": 3.49, "stable_charges": [1, 0], "further_charges_may_be_stable": true, "transition_levels": [{"charges": "+1/0", "above_valence_band_eV": 2.73, "below_conduction_band_eV": 0.76, "kind": "electron localised at the defect"}], "formation_energy_with_fermi_level_at_valence_band_top_eV": {"+1": -2.21, "0": 0.52, "-1": 4.24, "-2": 8.03}, "formation_energy_with_fermi_level_in_mid_gap_eV": -0.46, "growth_for_these_energies": {"favours_the_defect": "most", "chemical_potentials_from_elements_at_0_K_eV": {"Zr": -1.65, "La": -3.33}, "in_equilibrium_with": ["solid KZrS₂ from the Materials Project"]}, "unpaired_electrons": {"+1": 0, "0": 1}, "capture_of_a_carrier": {"charge_before": 0, "captures": "hole", "zero_phonon_line_eV": 2.73, "relaxation_energy_eV": 0.43, "mean_phonon_energy_meV": 32, "huang_rhys_factor": 13.5, "classical_barrier_to_nonradiative_capture_eV": 3.05, "emission_peak_if_radiative_eV": 2.3, "emission_width_at_300_K_eV": 0.37}}, "ground_state": {"method": "r²SCAN+rVV10", "program": "our DFT code", "energy_above_hull_meV_per_atom": 0, "magnetic_order": "none"}, "notes_on_the_results": {"notes": ["Aligned by the mean electrostatic potential, HSE06's valence-band top lies 0.34 eV below r²SCAN+rVV10's, and its conduction-band bottom 0.20 eV above r²SCAN+rVV10's, whose gap is 2.95 eV with the supercell's settings. Unless it is said below, a deep level stays put while those edges move, so its depth changes by that edge's shift.", "At the level (+1/0) the electron is localised on a single Zr (one with 6 S neighbours). Its energy is taken from the orbital that it fills, in the distorted cell with that orbital empty, since r²SCAN would spread it out, and moves with the conduction-band bottom from r²SCAN to HSE06. It isn't known whether the defect can turn negative, since no starting structure put a second electron into the first one's distortion.", "At a charge of +1, it has 6 S at 2.64 Å, where La had 6 S at 2.91 Å. At a charge of 0 the defect has the localised electron. 73% of its orbital is on one Zr. The Zr's 6 bonds to S, of 2.64 Å, lengthen by between 0.02 and 0.08 Å.", "At a charge of 0 the defect can capture a hole from the valence-band top, which frees 2.73 eV. The atoms then move, by 1.5 amu^½ Å in mass-weighted distance, and give 0.43 eV to phonons, so the emission peaks at 2.30 eV. Of that relaxation, 0.23 eV is the correction for the cell's size, mostly for the ions' polarisation beyond it. The motion and its forces are only those within the cell. By the forces that set off that motion, the phonons' mean energy is 32 meV, and so the Huang–Rhys factor is 14. That makes the band 0.28 eV wide at half its height in the cold, and 0.37 eV at 300 K. The two states' parabolas cross 3.0 eV up, which is the classical barrier to capture without light. Any error in HSE06's gap passes into these energies. Stiff modes rule the phonons' mean energy, so the Huang–Rhys factor is a lower bound. The hole is taken from its band's edge, though by this method it first traps itself in this crystal, by 0.17 eV, which would lower the zero-phonon line by as much. In our tests in GaN, this method's emission peaks were 0.15 to 0.9 eV too low.", "With the Fermi level less than 2.21 eV above the valence-band top its energy is below zero, so it would form until it had pushed the Fermi level back.", "Only the nearest neighbours are listed, so longer bonds may be left out. HSE06 often makes so wide a gap too narrow, by a few tenths of an eV or, in the widest, by over 2 eV, so levels may lie further from one edge or both than is given, and one just inside the true gap may be missed. The edges' error also passes into the formation energies of charged states, and of those with a shallow or localised carrier."], "on_the_method": {"known_error": "Twenty donors' levels were 0.15 eV from measured ones on average, but the seven deeper than 0.1 eV were 0.4 off and the worst 1.4; formation energies were 0.5 eV off for Schottky and Frenkel pairs, nearly all in halides, and a like calculation of neutral oxygen vacancies was 0.8 eV off."}}, "run_times": {"this_property": ["Our DFT code, r²SCAN single point, 2 runs (4 atoms): 4 s (108 k-points) and 5 s (392 k-points) on 4 vCPUs (AMD EPYC).", "Our DFT code, r²SCAN single point with band energies, 2 runs (4 atoms, 108 k-points): 5 s (bands at 68 k-points) and 6 s (bands at 8 k-points) on 4 vCPUs (AMD EPYC).", "Our DFT code, HSE06 single point with band energies (4 atoms, 108 k-points, bands at 1 k-point): 20 s on 16 vCPUs (Intel Xeon).", "Our DFT code, r²SCAN single point with band energies (4 atoms, 196 k-points, bands at 4 k-points): 5 s on 4 vCPUs (Intel Xeon).", "Our DFT code, r²SCAN DFPT Γ-point phonons, permittivity and Born charges with their ground state (4 atoms, 108 k-points, further k-points of its own for the field's response): 33 s on 4 vCPUs (Intel Xeon).", "pydefect, finite-size charge corrections, 26 runs: 2 to 4 s each on 4 vCPUs (AMD EPYC), summing to 64 s.", "Its runs, timed or not, include those on the perfect crystal, and any on an element, but not those behind its hull of competing phases."]}}